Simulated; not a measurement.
{"formula": "MgAl2O4", "space_group": "Cmcm", "property": "spin–orbit splittings at the band edges", "method": {"name": "r²SCAN with spin–orbit coupling", "program": "dft", "known_error": "In our tests on 11 semiconductors with no atom heavier than tellurium, r²SCAN's split-off energies were typically 5% under the measured ones (in Carrier and Wei, arXiv:cond-mat/0403409), while its gaps are usually too narrow, and its spin splittings have had only one test against measurement (Sakano et al., arXiv:1205.3005)."}, "notes": ["The bands, and so the gap, were made self-consistent with spin–orbit coupling, with no atom moved.", "The crystal has an inversion, which with time reversal keeps every level twofold, so no band's spins are split.", "The remaining notes are on the crystal's structure and ground state.", "The gap in r²SCAN is typically 20 to 30% too narrow, by our tests."], "values": {"r²SCAN_gap_without_the_coupling_eV": 6.17, "r²SCAN_gap_with_the_coupling_eV": 6.17, "valence_top_at": "Γ", "conduction_bottom_at": "Γ", "valence_spin_splitting_meV": 0, "valence_spin_splitting_coefficient_α_eV_Å": 0, "conduction_spin_splitting_meV": 0, "conduction_spin_splitting_coefficient_α_eV_Å": 0}, "structure": {"cell": {"a": 2.775, "b": 9.17, "c": 9.372}, "sites": [["Mg", "4c", 0, 0.1112, 0.25], ["Al", "8f", 0, 0.3656, 0.0731], ["O", "4a", 0, 0, 0], ["O", "4c", 0, 0.4518, 0.25], ["O", "8f", 0, 0.2698, 0.6101]], "relaxed_in": "r²SCAN", "starting_structure": "a calculated one from the Open Quantum Materials Database"}, "ground_state": {"method": "r²SCAN", "program": "dft", "energy_above_hull_meV_per_atom": 96, "magnetic_order": "none"}, "notes_on_the_results": {"notes": ["Without the coupling, the valence edge at Γ has three levels within 230 meV. With it, the second pair of levels there lies 157 meV lower than the first, and the third 231 meV lower. The closest fit to one threefold level has a split-off energy of 9.4 meV. That doesn't count as a value, since unrelated levels can fit so small an energy by chance.", "Without the coupling, the conduction edge isn't a threefold level that lies clear of the other bands, so it gets no split-off energy.", "The remaining notes are on the crystal's structure and ground state.", "The crystal lies 96 meV per atom above another structure of this formula, a measured one (COD 9005807) in space group Fd-3m."]}, "run_times": {"this_property": ["r²SCAN+SOC single point with band energies (14 atoms, 80 k-points, with a search for the band edges): 77 s on 16 vCPUs (AMD EPYC)."]}}